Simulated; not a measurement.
{"formula": "Hf2MnCu", "space_group": "P4/mmm", "property": "magnetic ordering temperature, exchange couplings and magnons", "method": {"name": "r²SCAN linear response, with a classical Monte Carlo", "program": "The DFT code and UppASD 6.0.2"}, "notes": ["The spins are turned slightly, with all the electrons free to relax, and the energy is mapped on E = −Σ J e·e over pairs of unit vectors, so a positive J favours parallel spins.", "The Curie–Weiss temperature is much rougher than an ordering temperature, and can have the wrong sign where couplings compete.", "A coupling's neighbours are the number of such pairs that an atom of its first site has, on average.", "The values leave out spin–orbit coupling.", "The remaining notes are on the crystal's structure and ground state.", "r²SCAN can give a metal moments that are too large, or that the real one lacks, and can choose the wrong order."], "values": {"curie_temperature_K": 1200, "mean_field_temperature_K": 1660, "curie_weiss_temperature_K": 1660, "model_keeps_the_order": true, "magnon_bandwidth_meV": 700, "spin_wave_stiffness_meV_Å2": 1290, "exchange_stiffness_pJ_per_m": 15, "mean_spins_with_what_they_induce_μB": {"Mn": 1.94}, "chief_couplings": [{"pair": "Mn–Mn", "distance_Å": 3.19, "neighbours": 4, "J_meV": 78.6}, {"pair": "Mn–Mn", "distance_Å": 4.51, "neighbours": 4, "J_meV": 6.5}, {"pair": "Mn–Mn", "distance_Å": 6.38, "neighbours": 4, "J_meV": 11.7}, {"pair": "Mn–Mn", "distance_Å": 6.8, "neighbours": 2, "J_meV": 7.7}, {"pair": "Mn–Mn", "distance_Å": 7.51, "neighbours": 8, "J_meV": 1.6}]}, "structure": {"cell": {"a": 3.19, "c": 6.798}, "sites": [["Hf", "2g", 0, 0, 0.2551], ["Mn", "1c", 0.5, 0.5, 0], ["Cu", "1d", 0.5, 0.5, 0.5]], "relaxed_in": "r²SCAN", "starting_structure": "a calculated one from the Alexandria database"}, "ground_state": {"method": "r²SCAN", "program": "dft", "energy_above_hull_meV_per_atom": 81, "magnetic_order": "ferromagnetic"}, "notes_on_the_results": {"notes": ["In this calculation it is a metal. The moment on Hf (0.53 μB) counts as induced, and not as a spin. Induced moments are by Hirshfeld's partitioning.", "All of one atom's couplings add up to: Mn +430 meV. The model fades them out between 12 and 24 Å, and each sum is of the faded ones, though the chief couplings are given whole.", "In the model this order is stable against every small turn, so no spiral, canting or other order lies lower.", "The magnons are from linear spin-wave theory without anisotropy. Their stiffness is the geometric mean of three principal values that run from 690 to 1800 meV Å². The higher magnons would be broadened by the electrons' spin flips.", "The response is on a k-mesh of 1,600 points, with a smearing of 0.1 eV.", "A metal's distant couplings converge slowly. In our test on 142 metals of up to 16 atoms, by the force theorem, a k-mesh 1.5 times as fine, with the couplings faded out by 36 Å, changed the mean-field temperature by a median 1%. It changed those stiffnesses and magnon speeds that we would give as values by a median 3%, and one in ten by over 14%, and it reversed the order's stability against small turns in 9 of the metals."]}, "run_times": {"this_property": ["r²SCAN single point (4 atoms, 196 k-points, spin-polarised, light settings): 8 s on 4 vCPUs (AMD EPYC).", "r²SCAN single point with exchange couplings (4 atoms, 1,600 k-points, spin-polarised): 21 min on 4 vCPUs (Intel Xeon).", "UppASD, classical Heisenberg Monte Carlo temperature scan with the model's ground state and spin waves (1 spin and 423 couplings per cell, supercells of some thousands of spins): 7.1 min on 2 vCPUs (Intel Xeon).", "Together these used 98 vCPU-minutes."]}}